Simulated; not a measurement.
{"material": "ZnSe/GaAs₀.₈₁₂₅Sb₀.₁₈₇₅ on GaAs(110)", "family": "junctions between semiconductors of different families", "design": {"substrate": "GaAs", "face": "110", "first": "ZnSe", "second": "GaAs0.8125Sb0.1875"}, "junction": "ZnSe/GaAs₀.₈₁₂₅Sb₀.₁₈₇₅ on GaAs(110)", "substrate": "GaAs", "face": "110", "method": "VASP. Each layer is strained to the substrate's lattice and relaxed in r²SCAN+rVV10. Its band edges are HSE06's, plus the shift that spin–orbit coupling gives the valence edge in r²SCAN. A superlattice of the two, relaxed in r²SCAN, lines them up. An alloy's conduction edge is the centre of its lowest unfolded valley. Its valence edge comes from the centre of its cell's three top levels, split again by the standard three-band formula, with its parents' calculated splitting under this strain and the cell's own strength of spin–orbit coupling.", "check_against_measurements": {"summary": "Against 14 measured junctions between families, the barrier for holes missed by 0.38 eV on average and by up to 0.75. Ten have germanium or its tin alloy as one side, six of them from one laboratory, and all ten steps came out too large in size. Only two join a III–V to a II–VI, and both came out about 0.2 eV too small. The other two, with silicon and copper chloride, came out 0.6 eV too small, and silicon-rich layers were left out of these rules after that was seen. Ten were measured on (001), where the offset depends on the interface's make-up, and all were calculated on (110). Barriers for electrons missed by 0.34 on average, their changes were no better than predicting none, and the gaps weren't scored.", "properties": {"barrier for holes": {"bar": "missed, with values 0.38 eV off on average against a bar of 0.34, though its error in a change is 0.17 where predicting no change has 0.49", "least_change_taken_as_resolved": "0.65 eV"}}, "failed": {"barrier for electrons": "an error in a change of 0.34 eV, against a bar of 0.17 and 0.33 for predicting no change"}}, "limits": "The atoms are at rest and the interfaces abrupt. Each layer is taken as coherent and uniform, whether or not it could be grown so. This method's gaps are mostly too small, by up to about 0.3 eV in cubic III–V compounds, 0.5 in cubic II–VI ones and 0.9 in ZnO, so it can close a narrow gap that is really open. Real interfaces between families mix and dope each other, which is left out. Against the centre of the top levels in cells of 256 atoms, in r²SCAN without spin–orbit coupling, an alloy's valence edge was mostly within 0.04 eV, but up to 0.12 too low in alloys of very unlike anions, whose highest, partly localised level lay up to 0.18 above it. The small cell also mixes the valleys, so the conduction edge can lie 0.3 eV above the cell's lowest level, and is then uncertain by about 0.1.", "definition": "A barrier is the step in energy that a carrier meets in passing from the first layer into the second, as the mean of the superlattice's two interfaces. For electrons it is the second layer's conduction edge less the first's, and for holes the first layer's valence edge less the second's.", "barriers_eV": {"HSE06": {"electrons": -0.02, "holes": -1.259}, "HSE06 with spin–orbit coupling": {"electrons": -0.02, "holes": -1.255}}, "alignment_as_calculated": "of type I, with both carriers in the second layer, though its smaller barrier is near enough to zero for the method's error to change the type", "first_layer": {"material": "ZnSe", "cell": "four atoms", "unstrained_a_by_Vegards_law_A": 5.647, "mean_strain_in_plane_percent": 0.07, "strain_along_growth_axis_percent": -0.04, "mean_tensile_stress_in_plane_GPa": 0.1, "mean_bond_lengths_A": {"Zn–Se": 2.446}, "band_gap_eV": {"HSE06": 2.44, "HSE06 with spin–orbit coupling": 2.318}, "HSE06_valleys_above_conduction_edge_eV": {"Γ": [-0.0], "L": [1.22, 1.22, 1.23, 1.23], "X": [1.39, 1.39, 1.39], "Δ": [1.51, 1.51, 1.51]}, "r2SCAN_splitting_of_top_two_valence_bands_eV": 0.003, "structure_before_relaxing": {"cell_A": [[3.996, 0.0, 0.0], [0.0, 5.651, 0.0], [0.0, 0.0, 3.991]], "symbols": ["Zn", "Se", "Zn", "Se"], "positions_A": [[0.0, 0.0, 0.998], [0.0, 1.413, 2.994], [1.998, 2.826, 2.994], [1.998, 4.238, 0.998]]}, "structure_after_relaxing": {"cell_A": [[3.996, 0.0, 0.0], [0.0, 5.651, 0.0], [0.0, 0.0, 3.991]], "symbols": ["Zn", "Se", "Zn", "Se"], "positions_A": [[0.0, 0.0, 0.998], [0.0, 1.413, 2.994], [1.998, 2.826, 2.994], [1.998, 4.238, 0.998]]}}, "second_layer": {"material": "GaAs0.8125Sb0.1875", "cell": "one special quasirandom structure of 32 atoms", "unstrained_a_by_Vegards_law_A": 5.737, "mean_strain_in_plane_percent": -1.5, "strain_along_growth_axis_percent": 0.95, "mean_tensile_stress_in_plane_GPa": -2.4, "mean_bond_lengths_A": {"Ga–As": 2.444, "Ga–Sb": 2.577}, "band_gap_eV": {"HSE06": 1.161, "HSE06 with spin–orbit coupling": 1.042}, "HSE06_valleys_above_conduction_edge_eV": {"Γ": [0.0], "L": [0.41, 0.41, 0.16, 0.16], "Δ": [0.58, 0.58, 0.37], "X": [0.66, 0.66, 0.4]}, "splitting_of_top_two_valence_bands_from_its_parents_under_this_strain_eV": 0.105, "small_cells_own_highest_level_above_the_valence_edge_eV": 0.067, "structure_before_relaxing": {"cell_A": [[7.992, 0.0, 0.0], [0.0, 11.302, 0.0], [0.0, 0.0, 8.187]], "symbols": ["Ga", "As", "Ga", "As", "Ga", "As", "Ga", "As", "Ga", "As", "Ga", "As", "Ga", "As", "Ga", "Sb", "Ga", "As", "Ga", "As", "Ga", "As", "Ga", "Sb", "Ga", "As", "Ga", "As", "Ga", "As", "Ga", "Sb"], "positions_A": [[0.0, 0.0, 1.023], [0.0, 1.413, 3.07], [1.998, 2.826, 3.07], [1.998, 4.238, 1.023], [0.0, 0.0, 5.117], [0.0, 1.413, 7.164], [1.998, 2.826, 7.164], [1.998, 4.238, 5.117], [0.0, 5.651, 1.023], [0.0, 7.064, 3.07], [1.998, 8.476, 3.07], [1.998, 9.889, 1.023], [0.0, 5.651, 5.117], [0.0, 7.064, 7.164], [1.998, 8.476, 7.164], [1.998, 9.889, 5.117], [3.996, 0.0, 1.023], [3.996, 1.413, 3.07], [5.994, 2.826, 3.07], [5.994, 4.238, 1.023], [3.996, 0.0, 5.117], [3.996, 1.413, 7.164], [5.994, 2.826, 7.164], [5.994, 4.238, 5.117], [3.996, 5.651, 1.023], [3.996, 7.064, 3.07], [5.994, 8.476, 3.07], [5.994, 9.889, 1.023], [3.996, 5.651, 5.117], [3.996, 7.064, 7.164], [5.994, 8.476, 7.164], [5.994, 9.889, 5.117]]}, "structure_after_relaxing": {"cell_A": [[7.992, 0.0, 0.0], [0.0, 11.302, 0.0], [0.0, 0.0, 8.191]], "symbols": ["Ga", "As", "Ga", "As", "Ga", "As", "Ga", "As", "Ga", "As", "Ga", "As", "Ga", "As", "Ga", "Sb", "Ga", "As", "Ga", "As", "Ga", "As", "Ga", "Sb", "Ga", "As", "Ga", "As", "Ga", "As", "Ga", "Sb"], "positions_A": [[0.012, -0.02, 1.024], [0.015, 1.429, 3.021], [1.998, 2.86, 3.051], [1.998, 4.226, 1.024], [-0.002, 0.172, 5.119], [0.015, 1.429, 7.218], [1.998, 2.86, 7.187], [1.998, 4.229, 5.119], [0.007, 5.614, 1.024], [0.017, 7.027, 3.025], [1.998, 8.437, 2.965], [1.998, 9.88, 1.024], [0.087, 5.73, 5.119], [0.017, 7.027, 7.213], [1.998, 8.437, 7.274], [1.998, 9.881, 5.119], [3.984, -0.02, 1.024], [3.981, 1.429, 3.021], [5.994, 2.789, 2.964], [5.994, 4.234, 1.024], [3.998, 0.172, 5.119], [3.981, 1.429, 7.218], [5.994, 2.789, 7.274], [5.994, 4.224, 5.119], [3.989, 5.614, 1.024], [3.979, 7.027, 3.025], [5.994, 8.41, 2.981], [5.994, 9.872, 1.024], [3.909, 5.73, 5.119], [3.979, 7.027, 7.213], [5.994, 8.41, 7.257], [5.994, 9.877, 5.119]]}}, "superlattice_before_relaxing": {"cell_A": [[7.992, 0.0, 0.0], [0.0, 11.302, 0.0], [0.0, 0.0, 32.347]], "symbols": ["Zn", "Se", "Zn", "Se", "Zn", "Se", "Zn", "Se", "Zn", "Se", "Zn", "Se", "Zn", "Se", "Zn", "Se", "Zn", "Se", "Zn", "Se", "Zn", "Se", "Zn", "Se", "Zn", "Se", "Zn", "Se", "Zn", "Se", "Zn", "Se", "Zn", "Se", "Zn", "Se", "Zn", "Se", "Zn", "Se", "Zn", "Se", "Zn", "Se", "Zn", "Se", "Zn", "Se", "Zn", "Se", "Zn", "Se", "Zn", "Se", "Zn", "Se", "Zn", "Se", "Zn", "Se", "Zn", "Se", "Zn", "Se", "Ga", "As", "Ga", "As", "Ga", "As", "Ga", "As", "Ga", "As", "Ga", "As", "Ga", "As", "Ga", "Sb", "Ga", "As", "Ga", "As", "Ga", "As", "Ga", "Sb", "Ga", "As", "Ga", "As", "Ga", "As", "Ga", "Sb", "Ga", "As", "Ga", "As", "Ga", "As", "Ga", "As", "Ga", "As", "Ga", "As", "Ga", "As", "Ga", "Sb", "Ga", "As", "Ga", "As", "Ga", "As", "Ga", "Sb", "Ga", "As", "Ga", "As", "Ga", "As", "Ga", "Sb"], "positions_A": [[0.0, 0.0, 0.998], [0.0, 1.413, 2.994], [1.998, 2.826, 2.994], [1.998, 4.238, 0.998], [0.0, 0.0, 4.989], [0.0, 1.413, 6.985], [1.998, 2.826, 6.985], [1.998, 4.238, 4.989], [0.0, 0.0, 8.981], [0.0, 1.413, 10.976], [1.998, 2.826, 10.976], [1.998, 4.238, 8.981], [0.0, 0.0, 12.972], [0.0, 1.413, 14.968], [1.998, 2.826, 14.968], [1.998, 4.238, 12.972], [0.0, 5.651, 0.998], [0.0, 7.064, 2.994], [1.998, 8.476, 2.994], [1.998, 9.889, 0.998], [0.0, 5.651, 4.989], [0.0, 7.064, 6.985], [1.998, 8.476, 6.985], [1.998, 9.889, 4.989], [0.0, 5.651, 8.981], [0.0, 7.064, 10.976], [1.998, 8.476, 10.976], [1.998, 9.889, 8.981], [0.0, 5.651, 12.972], [0.0, 7.064, 14.968], [1.998, 8.476, 14.968], [1.998, 9.889, 12.972], [3.996, 0.0, 0.998], [3.996, 1.413, 2.994], [5.994, 2.826, 2.994], [5.994, 4.238, 0.998], [3.996, 0.0, 4.989], [3.996, 1.413, 6.985], [5.994, 2.826, 6.985], [5.994, 4.238, 4.989], [3.996, 0.0, 8.981], [3.996, 1.413, 10.976], [5.994, 2.826, 10.976], [5.994, 4.238, 8.981], [3.996, 0.0, 12.972], [3.996, 1.413, 14.968], [5.994, 2.826, 14.968], [5.994, 4.238, 12.972], [3.996, 5.651, 0.998], [3.996, 7.064, 2.994], [5.994, 8.476, 2.994], [5.994, 9.889, 0.998], [3.996, 5.651, 4.989], [3.996, 7.064, 6.985], [5.994, 8.476, 6.985], [5.994, 9.889, 4.989], [3.996, 5.651, 8.981], [3.996, 7.064, 10.976], [5.994, 8.476, 10.976], [5.994, 9.889, 8.981], [3.996, 5.651, 12.972], [3.996, 7.064, 14.968], [5.994, 8.476, 14.968], [5.994, 9.889, 12.972], [0.012, 11.282, 16.989], [0.015, 1.429, 18.986], [1.998, 2.86, 19.017], [1.998, 4.226, 16.989], [7.99, 0.172, 21.084], [0.015, 1.429, 23.183], [1.998, 2.86, 23.152], [1.998, 4.229, 21.084], [0.007, 5.614, 16.989], [0.017, 7.027, 18.99], [1.998, 8.437, 18.93], [1.998, 9.88, 16.989], [0.087, 5.73, 21.085], [0.017, 7.027, 23.179], [1.998, 8.437, 23.239], [1.998, 9.881, 21.084], [3.984, 11.282, 16.989], [3.981, 1.429, 18.986], [5.994, 2.789, 18.93], [5.994, 4.234, 16.989], [3.998, 0.172, 21.084], [3.981, 1.429, 23.183], [5.994, 2.789, 23.239], [5.994, 4.224, 21.085], [3.989, 5.614, 16.989], [3.979, 7.027, 18.99], [5.994, 8.41, 18.946], [5.994, 9.872, 16.989], [3.909, 5.73, 21.085], [3.979, 7.027, 23.179], [5.994, 8.41, 23.223], [5.994, 9.877, 21.085], [0.012, 11.282, 25.18], [0.015, 1.429, 27.177], [1.998, 2.86, 27.207], [1.998, 4.226, 25.18], [7.99, 0.172, 29.275], [0.015, 1.429, 31.374], [1.998, 2.86, 31.343], [1.998, 4.229, 29.275], [0.007, 5.614, 25.18], [0.017, 7.027, 27.181], [1.998, 8.437, 27.121], [1.998, 9.88, 25.18], [0.087, 5.73, 29.275], [0.017, 7.027, 31.369], [1.998, 8.437, 31.43], [1.998, 9.881, 29.275], [3.984, 11.282, 25.18], [3.981, 1.429, 27.177], [5.994, 2.789, 27.12], [5.994, 4.234, 25.18], [3.998, 0.172, 29.275], [3.981, 1.429, 31.374], [5.994, 2.789, 31.43], [5.994, 4.224, 29.275], [3.989, 5.614, 25.18], [3.979, 7.027, 27.181], [5.994, 8.41, 27.137], [5.994, 9.872, 25.18], [3.909, 5.73, 29.275], [3.979, 7.027, 31.369], [5.994, 8.41, 31.413], [5.994, 9.877, 29.275]]}, "superlattice_after_relaxing": {"cell_A": [[7.992, 0.0, 0.0], [0.0, 11.302, 0.0], [0.0, 0.0, 32.347]], "symbols": ["Zn", "Se", "Zn", "Se", "Zn", "Se", "Zn", "Se", "Zn", "Se", "Zn", "Se", "Zn", "Se", "Zn", "Se", "Zn", "Se", "Zn", "Se", "Zn", "Se", "Zn", "Se", "Zn", "Se", "Zn", "Se", "Zn", "Se", "Zn", "Se", "Zn", "Se", "Zn", "Se", "Zn", "Se", "Zn", "Se", "Zn", "Se", "Zn", "Se", "Zn", "Se", "Zn", "Se", "Zn", "Se", "Zn", "Se", "Zn", "Se", "Zn", "Se", "Zn", "Se", "Zn", "Se", "Zn", "Se", "Zn", "Se", "Ga", "As", "Ga", "As", "Ga", "As", "Ga", "As", "Ga", "As", "Ga", "As", "Ga", "As", "Ga", "Sb", "Ga", "As", "Ga", "As", "Ga", "As", "Ga", "Sb", "Ga", "As", "Ga", "As", "Ga", "As", "Ga", "Sb", "Ga", "As", "Ga", "As", "Ga", "As", "Ga", "As", "Ga", "As", "Ga", "As", "Ga", "As", "Ga", "Sb", "Ga", "As", "Ga", "As", "Ga", "As", "Ga", "Sb", "Ga", "As", "Ga", "As", "Ga", "As", "Ga", "Sb"], "positions_A": [[0.012, -0.013, 0.903], [-0.002, 1.317, 2.985], [1.998, 2.72, 2.983], [1.998, 4.186, 1.007], [0.001, -0.073, 4.995], [0.001, 1.341, 6.995], [1.998, 2.758, 6.983], [1.998, 4.158, 4.973], [0.001, -0.067, 8.997], [0.001, 1.341, 11.003], [1.998, 2.759, 10.997], [1.998, 4.164, 8.99], [-0.0, -0.081, 13.0], [-0.002, 1.353, 15.002], [1.998, 2.803, 15.056], [1.998, 4.158, 13.0], [0.003, 5.623, 0.943], [-0.004, 6.984, 2.996], [1.997, 8.38, 3.028], [1.998, 9.837, 1.052], [0.001, 5.576, 4.994], [0.001, 6.989, 6.996], [1.998, 8.403, 7.0], [1.998, 9.816, 5.004], [0.002, 5.58, 8.997], [0.001, 6.988, 11.003], [1.998, 8.402, 10.981], [1.998, 9.82, 8.99], [0.001, 5.569, 13.003], [-0.003, 7.021, 14.993], [1.998, 8.467, 15.009], [1.998, 9.816, 12.966], [3.983, -0.013, 0.903], [3.997, 1.317, 2.985], [5.994, 2.722, 3.026], [5.994, 4.188, 1.06], [3.995, -0.073, 4.995], [3.995, 1.341, 6.995], [5.994, 2.754, 6.999], [5.994, 4.162, 5.001], [3.996, -0.067, 8.997], [3.996, 1.341, 11.003], [5.994, 2.753, 10.982], [5.994, 4.169, 8.99], [3.997, -0.081, 13.0], [3.998, 1.353, 15.002], [5.994, 2.808, 15.012], [5.994, 4.162, 12.97], [3.992, 5.623, 0.943], [3.999, 6.984, 2.996], [5.993, 8.4, 3.001], [5.994, 9.839, 1.004], [3.995, 5.576, 4.994], [3.995, 6.989, 6.996], [5.994, 8.404, 6.993], [5.994, 9.817, 4.994], [3.995, 5.58, 8.997], [3.996, 6.988, 11.003], [5.994, 8.403, 10.989], [5.994, 9.818, 8.991], [3.996, 5.569, 13.003], [3.999, 7.021, 14.993], [5.994, 8.482, 15.042], [5.994, 9.813, 12.981], [0.009, 11.291, 17.09], [0.018, 1.524, 18.997], [1.998, 2.964, 19.023], [1.998, 4.263, 16.972], [7.992, 0.246, 21.081], [0.016, 1.504, 23.173], [1.998, 2.934, 23.152], [1.998, 4.31, 21.095], [0.002, 5.63, 17.056], [0.018, 7.109, 18.994], [1.998, 8.521, 18.895], [1.998, 9.917, 16.925], [0.084, 5.804, 21.082], [0.014, 7.105, 23.168], [1.998, 8.51, 23.224], [1.998, 9.951, 21.065], [3.986, 11.291, 17.09], [3.978, 1.524, 18.997], [5.994, 2.88, 18.894], [5.994, 4.268, 16.917], [3.996, 0.246, 21.081], [3.979, 1.504, 23.173], [5.994, 2.86, 23.226], [5.994, 4.294, 21.068], [3.994, 5.63, 17.056], [3.978, 7.109, 18.994], [5.994, 8.492, 18.939], [5.994, 9.919, 16.974], [3.912, 5.804, 21.082], [3.982, 7.105, 23.168], [5.994, 8.491, 23.219], [5.994, 9.953, 21.081], [0.014, 11.355, 25.162], [0.016, 1.504, 27.15], [1.998, 2.933, 27.189], [1.998, 4.306, 25.171], [7.99, 0.259, 29.246], [0.022, 1.475, 31.349], [1.998, 2.885, 31.246], [1.998, 4.321, 29.242], [0.004, 5.689, 25.163], [0.014, 7.108, 27.156], [1.998, 8.512, 27.116], [1.998, 9.952, 25.169], [0.085, 5.819, 29.244], [0.021, 7.051, 31.356], [1.998, 8.445, 31.374], [1.998, 9.966, 29.272], [3.982, 11.356, 25.162], [3.98, 1.504, 27.15], [5.994, 2.862, 27.113], [5.994, 4.306, 25.169], [3.997, 0.259, 29.246], [3.973, 1.475, 31.349], [5.994, 2.803, 31.37], [5.994, 4.311, 29.266], [3.991, 5.689, 25.163], [3.981, 7.108, 27.156], [5.994, 8.494, 27.132], [5.994, 9.952, 25.173], [3.911, 5.819, 29.244], [3.975, 7.051, 31.356], [5.994, 8.401, 31.337], [5.994, 9.964, 29.27]]}, "run_times": ["r²SCAN+rVV10 relaxation of a strained layer in VASP, 2 runs (4 to 32 atoms): 47 to 733 s each on 16 vCPUs (AMD EPYC).", "r²SCAN and HSE06 levels of a strained layer in VASP, 2 runs (4 to 32 atoms): 163 to 3,494 s each on 16 vCPUs (AMD EPYC).", "r²SCAN levels of a strained layer, without and with spin–orbit coupling, in VASP, 2 runs (4 to 32 atoms): 51 to 639 s each on 16 vCPUs (AMD EPYC, Intel Xeon).", "r²SCAN relaxation of the superlattice in VASP (128 atoms): 3,508 s on 60 vCPUs (AMD EPYC)."]}